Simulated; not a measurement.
{"formula": "SrPdCu", "space_group": "P-6m2", "property": "relaxed structure and formation energy", "method": {"name": "r²SCAN", "program": "dft", "known_error": "On alloys and other crystals with few anions or none in our tests, it missed measured formation enthalpies by 0.05 eV per atom and volumes by 1.5% on average. Its competing phases and elements may have used any of our builds. Put on one zero, their energies agreed within 0.13 meV per atom in nine of ten, but about one magnetic run in fifty ended in another state."}, "notes": ["A learned potential took the relaxation's first steps, and DFT finished it. No distortion of lower symmetry was looked for, except any that an order of spins or orbitals brings, so the crystal may be unstable against one.", "The hull is built from a list of measured and predicted phases of these elements, in the same method. Most of those were relaxed by a learned potential and then loosely by DFT, which in a few left the potential's cell as it was.", "In our tests the cohesive energies of 22 transition metals missed by 0.4 eV per atom on average, and a compound carries its elements' errors in proportion.", "The states at the Fermi level are averaged over about 0.1 eV.", "The formation energy is relative to fcc Sr (ferromagnetic in r²SCAN, unlike the real metal; the moments lower that metal by about 8 meV per Sr atom), fcc Pd (ferromagnetic in r²SCAN, unlike the real metal; the moments lower that metal by about 10 meV per Pd atom) and fcc Cu."], "structure": {"cell": {"a": 4.312, "c": 4.216}, "sites": [["Sr", "1a", 0, 0, 0], ["Pd", "1d", "1/3", "2/3", 0.5], ["Cu", "1f", "2/3", "1/3", 0.5]], "relaxed_in": "r²SCAN", "before_relaxation": {"source": "a calculated one from the Alexandria database", "space_group": "P-6m2", "cell": {"a": 4.359, "c": 4.262}, "sites": [["Sr", "1a", 0, 0, 0], ["Pd", "1d", "1/3", "2/3", 0.5], ["Cu", "1f", "2/3", "1/3", 0.5]]}}, "values": {"formation_energy_eV_per_atom": -0.361, "energy_above_hull_meV_per_atom": 44, "cohesive_energy_eV_per_atom": 3.62, "band_gap_eV": 0.0, "states_at_fermi_level_per_eV_per_atom": 0.33, "unenhanced_sommerfeld_coefficient_mJ_per_K2_per_mol_of_atoms": 0.78, "density_g_per_cm3": 6.3, "volume_Å3_per_atom": 22.63, "magnetic_order": "none", "dimensions_of_bonding": 3, "is_polar": false, "nearest_neighbours_Å": {"Pd–Cu": 2.49, "Sr–Pd": 3.26}, "neighbours": {"Sr": "6 Pd at 3.26 Å and 6 Cu at 3.26 Å", "Pd": "3 Cu at 2.49 Å and 6 Sr at 3.26 Å", "Cu": "3 Pd at 2.49 Å and 6 Sr at 3.26 Å"}, "lowest_mixture_of_other_formulas": [{"formula": "SrPd", "space_group": "Cmcm", "share_of_atoms": 0.524, "formation_energy_eV_per_atom": -0.606, "structure_is_from": "the Materials Project"}, {"formula": "SrCu13", "space_group": "Fm-3c", "share_of_atoms": 0.333, "formation_energy_eV_per_atom": -0.031, "structure_is_by_analogy": true}, {"formula": "Sr2Pd3Cu", "space_group": "R-3m", "share_of_atoms": 0.143, "formation_energy_eV_per_atom": -0.538, "structure_is_by_analogy": true}], "energy_above_that_mixture_meV_per_atom": 44}, "notes_on_the_results": {"notes": ["Another structure of this formula, one from Alexandria in space group Imma, lies 3 meV per atom above the crystal, which counts as a tie, and its volume is about 14% smaller.", "No lower state came from starting with parallel spins."]}, "run_times": {"relaxation_and_ground_state": ["The learned potential PET-MAD, first guess at the structure, which DFT may not use (3 atoms): 15 s on 4 vCPUs (AMD EPYC).", "r²SCAN single point, 4 runs (3 atoms): from 6 s (162 k-points, spin-polarised) to 15 s (576 k-points, spin-polarised, light settings) on 4 vCPUs (AMD EPYC), summing to 35 s.", "r²SCAN relaxation (3 atoms, 9×9×9 k-mesh, 5 steps): 11 s on 4 vCPUs (AMD EPYC).", "r²SCAN relaxation (3 atoms, 16×16×16 k-mesh, 5 steps): 14 s on 16 vCPUs (AMD EPYC).", "r²SCAN single point with band energies (3 atoms, 810 k-points, bands at 255 k-points): 18 s on 4 vCPUs (AMD EPYC).", "Together these used 9.0 vCPU-minutes."]}}